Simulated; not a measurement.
{"material": "amorphous SiO₂/largely crystalline HfO₂ with an oxide layer of 50% Ta and 50% W, at 3.6×10¹⁴ cations/cm²", "family": "thinner and thicker dipole layers between amorphous silica and largely crystalline hafnia", "design": {"dopant": "W", "codopant": "Ta", "share": 50, "cations": 4}, "added_cations_1e14_per_cm2": {"Ta": 1.81, "W": 1.81}, "method": "Learned potentials made this structure. NEP89 quenched the two films, and PET-MAD relaxed them, and then, with every mass set to 25 u, melted the middle of the stack at 5000 K, held it at 3200 K for 4.5 ps, cooled it to 1400 K in 9 ps and then to 100 K, and relaxed it. r²SCAN at 500 eV (PAW, Γ point, dipole correction) then relaxed it for up to 12 steps, towards 0.12 eV/Å. Atoms tagged 0 stayed where the potentials put them, and those tagged 2 moved as one body. The undoped stacks' and crystalline oxides' values were calculated beforehand in the DFT code, with the same PAW files. A threshold shift is the vacuum step of a blank, which is the same stack with a layer of HfO₂, less this stack's. The blank's layer has as many cations as this one. What HSE06 adds to the blank is taken from a blank with eight. No cell was tested for whether bonds still join the silica to the hafnia.", "check_against_measurements": "At this dose the method failed its check. With La, Al and Y, mean shifts from the blank were 0.165 V off, where predicting no shift gives 0.166, though the three came out in the measured order. From the stack with no layer, which wasn't the check's zero, they were 0.05 V off. The measured values were interpolated or scaled from other doses, and the other elements and quantities are unchecked at this one. Measured with Ta alone, in other stacks: about +0.1 V from a cap of unknown dose (Sato et al., VLSI Symposium 2008). No measured shift was compared for W.", "limits": "There is no silicon channel, gate metal or fixed charge, and the layer was put at the interface by hand. The potentials have no explicit long-range electrostatics. PET-MAD's energies favour large dipoles more than r²SCAN's do, so it probably exaggerates differences between layers. The slab's free faces can set its gap. The melt's height is fixed by an assumed volume for each oxide, which the added thickness mostly repeats.", "note": "This is one small glass. Its step scatters from glass to glass by 0.6 to 1.2 V, depending on the layer, so only the mean of many is a prediction. A state's shares are as the DFT code divides it among the atoms, and another division would give other shares.", "zero_of_the_shifts": "The blank only adds HfO₂ to HfO₂, which should shift nothing, yet its vacuum step lies 0.21 ± 0.05 V from that of the stack with no layer, for an unknown cause. So the zero of these shifts is unsure by about that much, and those from the blank were mostly more negative than the measured ones. This layer's mean shift is negative from the blank and positive from the stack with no layer, so the calculation doesn't show which way it moves a threshold.", "threshold_shift_of_all_cells_V": {"mean": -0.165, "standard_error": 0.078, "cells": 126, "mean_from_the_stack_with_no_layer": 0.047}, "r2SCAN": {"vacuum_step_hafnia_less_silica_eV": -1.643, "slab_gap_eV": 3.494, "highest_filled_state_shares": {"Si": 0.0, "O": 0.95, "Hf": 0.05, "W": 0.0, "Ta": 0.0}, "lowest_empty_state_shares": {"Si": 0.02, "O": 0.4, "Hf": 0.04, "W": 0.54, "Ta": 0.0}, "threshold_shift_V": 0.712, "largest_force_left_eV_per_angstrom": 0.071, "dopants": {"Ta": {"effective_coordination_number": 4.85, "oxygen_bond_angstrom": 1.93, "share_of_its_oxygens_on_Si": 0.27, "share_of_its_oxygens_on_Hf": 0.64}, "W": {"effective_coordination_number": 4.37, "oxygen_bond_angstrom": 1.824, "share_of_its_oxygens_on_Si": 0.33, "share_of_its_oxygens_on_Hf": 0.44}}, "Si_O_Si_bridges": 44, "oxygens_on_one_Si": 8, "O_O_bonds": 0}, "structure_from_the_learned_potentials": {"cell_angstrom": [10.5, 10.5, 28.0], "elements": "Si O Si O O Si Si O Si O O O O Si O Si O O O O Si O Si O O Si Si Si O O O O Si O O Si O O O Si O O O Si O Si O O O O O O O Si Si O O O O O O O Si Si Si O Si O O Si O O O Hf O O O Hf Hf O Hf O O O O O O O O O O Hf O O O Hf O O O Hf O O O O O Hf O O O Hf O Hf O Hf Hf O Hf O O O O O Hf Hf O Hf Hf O O O Hf O Hf Hf O O Hf O O O Hf O Hf Hf W O Ta O O O O O Ta O W O O O O", "tags": "000011000110111111111010000111101010110101001101010011001110000000001100122111212212122122211111112122112221221221221211122211112212211221222111111111111111111", "positions_angstrom": [[4.75, 7.036, 8.511], [2.42, 5.132, 5.765], [0.911, 1.338, 6.03], [9.968, 1.146, 5.261], [8.417, 0.885, 11.832], [7.317, 5.661, 9.244], [4.015, 5.354, 6.142], [6.361, 6.863, 8.721], [9.177, 10.267, 5.694], [10.102, 8.059, 9.489], [7.958, 9.151, 10.399], [8.077, 5.046, 7.863], [1.991, 4.381, 12.504], [3.803, 2.338, 10.448], [6.468, 4.704, 10.293], [8.944, 7.867, 10.577], [3.124, 3.772, 9.934], [9.433, 7.916, 12.119], [4.48, 1.29, 9.352], [2.054, 8.684, 9.522], [1.81, 4.58, 9.313], [4.184, 5.686, 7.751], [2.99, 8.104, 10.724], [8.884, 2.545, 7.975], [4.571, 6.675, 5.354], [6.017, 2.934, 6.117], [1.333, 4.062, 6.358], [8.226, 0.242, 10.384], [2.369, 6.908, 11.631], [6.582, 4.277, 13.069], [3.291, 9.408, 11.655], [9.097, 10.41, 7.334], [0.481, 4.184, 11.927], [2.568, 8.235, 5.373], [2.724, 1.446, 11.298], [8.727, 3.839, 7.002], [0.507, 0.529, 12.675], [7.052, 0.99, 9.583], [7.56, 3.459, 5.913], [9.693, 6.755, 13.228], [10.188, 4.301, 6.365], [5.021, 2.845, 11.419], [1.618, 2.688, 5.524], [0.97, 7.788, 8.726], [1.546, 6.205, 8.969], [9.604, 1.413, 12.801], [4.386, 8.223, 7.45], [10.159, 2.902, 12.484], [6.209, 0.022, 7.369], [9.668, 0.637, 9.717], [0.701, 8.116, 7.192], [10.209, 9.089, 5.173], [0.583, 4.146, 10.3], [2.951, 5.707, 12.613], [6.171, 10.5, 5.739], [0.667, 1.459, 7.629], [8.347, 6.411, 10.239], [4.435, 5.34, 12.061], [4.258, 7.439, 9.98], [5.818, 1.536, 5.278], [7.659, 10.104, 5.164], [1.819, 3.884, 7.88], [4.148, 8.184, 5.828], [5.887, 1.155, 8.479], [1.2, 8.951, 5.887], [4.926, 4.071, 5.725], [9.696, 1.158, 8.22], [5.078, 9.391, 5.238], [10.163, 5.472, 12.385], [5.654, 4.316, 11.698], [1.77, 10.483, 5.899], [5.759, 2.565, 7.688], [4.272, 8.576, 18.582], [4.367, 2.555, 22.412], [0.367, 9.559, 20.824], [9.336, 6.341, 18.12], [2.708, 2.817, 17.697], [4.201, 1.83, 15.65], [7.033, 7.805, 21.309], [8.81, 1.226, 14.183], [4.37, 6.054, 22.411], [3.224, 0.806, 22.834], [5.385, 2.56, 17.343], [5.666, 7.804, 22.782], [2.037, 9.29, 13.901], [0.369, 6.057, 20.824], [5.618, 9.558, 20.826], [5.998, 1.438, 14.918], [0.414, 4.305, 22.779], [8.143, 2.555, 21.02], [8.146, 6.055, 21.019], [1.916, 7.652, 15.214], [6.278, 9.667, 16.734], [6.928, 1.018, 19.166], [3.962, 4.589, 19.042], [4.458, 6.646, 19.152], [0.96, 8.962, 16.921], [1.67, 0.703, 19.201], [8.474, 4.305, 22.832], [0.703, 6.182, 18.607], [5.615, 2.556, 20.825], [3.226, 7.806, 22.833], [9.41, 3.013, 18.266], [3.209, 0.372, 16.52], [0.364, 2.554, 20.821], [9.619, 2.554, 22.408], [3.223, 4.306, 22.836], [5.44, 6.325, 14.468], [5.665, 4.304, 22.781], [9.622, 9.554, 22.412], [4.304, 0.518, 18.922], [9.618, 6.054, 22.409], [0.417, 0.806, 22.781], [7.556, 2.626, 17.832], [1.782, 4.305, 21.308], [2.896, 9.556, 21.022], [3.354, 4.7, 16.973], [5.618, 6.055, 20.824], [7.356, 4.333, 16.353], [2.026, 7.592, 19.181], [1.28, 4.369, 19.166], [8.476, 0.807, 22.836], [4.369, 9.556, 22.41], [7.032, 0.805, 21.31], [8.289, 6.266, 13.89], [2.729, 9.803, 18.039], [7.451, 5.976, 17.915], [9.062, 9.559, 18.376], [2.893, 2.556, 21.023], [2.896, 6.054, 21.022], [4.382, 2.53, 19.014], [5.666, 0.807, 22.783], [1.782, 0.805, 21.307], [5.571, 8.059, 15.574], [6.568, 7.574, 19.082], [8.144, 9.556, 21.028], [1.784, 7.805, 21.308], [1.801, 5.994, 16.84], [8.475, 7.802, 22.835], [0.416, 7.807, 22.78], [7.031, 4.305, 21.308], [6.992, 4.31, 19.087], [5.979, 9.756, 18.68], [0.76, 2.429, 18.571], [2.332, 0.152, 12.734], [8.147, 1.032, 16.728], [6.933, 5.316, 14.681], [6.486, 9.261, 14.253], [7.158, 6.909, 16.196], [0.297, 1.126, 17.002], [2.826, 6.314, 14.096], [9.014, 9.434, 15.515], [7.402, 0.214, 15.094], [3.257, 1.151, 13.858], [9.899, 10.04, 16.953], [0.144, 7.215, 14.404], [4.873, 6.094, 17.318], [3.646, 8.29, 16.008], [3.782, 3.737, 15.352]]}, "structure_after_r2SCAN": {"cell_angstrom": [10.5, 10.5, 28.0], "elements": "Si O Si O O Si Si O Si O O O O Si O Si O O O O Si O Si O O Si Si Si O O O O Si O O Si O O O Si O O O Si O Si O O O O O O O Si Si O O O O O O O Si Si Si O Si O O Si O O O Hf O O O Hf Hf O Hf O O O O O O O O O O Hf O O O Hf O O O Hf O O O O O Hf O O O Hf O Hf O Hf Hf O Hf O O O O O Hf Hf O Hf Hf O O O Hf O Hf Hf O O Hf O O O Hf O Hf Hf W O Ta O O O O O Ta O W O O O O", "tags": "000011000110111111111010000111101010110101001101010011001110000000001100122111212212122122211111112122112221221221221211122211112212211221222111111111111111111", "positions_angstrom": [[4.75, 7.036, 8.511], [2.42, 5.132, 5.765], [0.911, 1.338, 6.03], [9.968, 1.146, 5.261], [8.459, 0.989, 11.816], [7.338, 5.68, 9.239], [4.015, 5.354, 6.142], [6.361, 6.863, 8.721], [9.177, 10.267, 5.694], [10.06, 8.029, 9.411], [7.963, 9.198, 10.418], [8.077, 5.046, 7.863], [2.116, 4.433, 12.502], [3.853, 2.406, 10.398], [6.512, 4.679, 10.249], [8.949, 7.912, 10.552], [3.235, 3.852, 9.871], [9.553, 8.031, 12.049], [4.485, 1.302, 9.34], [2.006, 8.708, 9.56], [1.889, 4.621, 9.282], [4.184, 5.686, 7.751], [3.016, 8.177, 10.72], [8.884, 2.545, 7.975], [4.571, 6.675, 5.354], [6.017, 2.934, 6.117], [1.333, 4.062, 6.358], [8.232, 0.287, 10.394], [2.458, 6.99, 11.676], [6.683, 4.312, 12.993], [3.355, 9.524, 11.582], [9.097, 10.41, 7.334], [0.613, 4.269, 11.893], [2.568, 8.235, 5.373], [2.718, 1.558, 11.21], [8.727, 3.839, 7.002], [0.572, 0.635, 12.576], [7.052, 1.015, 9.586], [7.56, 3.459, 5.913], [9.869, 6.87, 13.137], [10.188, 4.301, 6.365], [5.055, 2.867, 11.408], [1.618, 2.688, 5.524], [0.97, 7.788, 8.726], [1.6, 6.236, 8.957], [9.69, 1.537, 12.724], [4.386, 8.223, 7.45], [10.225, 3.035, 12.447], [6.209, 0.022, 7.369], [9.678, 0.642, 9.717], [0.701, 8.116, 7.192], [10.209, 9.089, 5.173], [0.694, 4.162, 10.279], [3.071, 5.768, 12.615], [6.171, 10.5, 5.739], [0.667, 1.459, 7.629], [8.312, 6.458, 10.277], [4.526, 5.39, 12.01], [4.262, 7.497, 9.96], [5.818, 1.536, 5.278], [7.659, 10.104, 5.164], [1.819, 3.884, 7.88], [4.148, 8.184, 5.828], [5.887, 1.155, 8.479], [1.2, 8.951, 5.887], [4.926, 4.071, 5.725], [9.696, 1.158, 8.22], [5.078, 9.391, 5.238], [10.379, 5.626, 12.27], [5.715, 4.332, 11.657], [1.77, 10.483, 5.899], [5.759, 2.565, 7.688], [4.521, 8.793, 18.405], [4.636, 2.803, 22.224], [0.636, 9.807, 20.636], [9.599, 6.55, 17.954], [2.969, 3.067, 17.434], [4.381, 2.022, 15.478], [7.302, 8.053, 21.121], [8.975, 1.39, 14.142], [4.639, 6.302, 22.223], [3.493, 1.054, 22.646], [5.638, 2.742, 17.158], [5.935, 8.052, 22.593], [2.118, 9.425, 13.816], [0.638, 6.305, 20.635], [5.887, 9.806, 20.637], [6.143, 1.53, 14.759], [0.683, 4.553, 22.59], [8.412, 2.803, 20.832], [8.415, 6.304, 20.83], [2.078, 7.815, 15.122], [6.514, 9.804, 16.574], [7.166, 1.248, 18.997], [4.224, 4.838, 18.791], [4.737, 6.869, 18.951], [1.183, 9.176, 16.764], [1.929, 0.97, 19.019], [8.743, 4.554, 22.643], [0.958, 6.406, 18.455], [5.884, 2.804, 20.637], [3.494, 8.054, 22.645], [9.68, 3.268, 18.055], [3.442, 0.559, 16.401], [0.633, 2.802, 20.633], [9.888, 2.802, 22.22], [3.492, 4.554, 22.648], [5.648, 6.507, 14.266], [5.934, 4.552, 22.593], [9.891, 9.802, 22.224], [4.54, 0.748, 18.765], [9.887, 6.302, 22.221], [0.686, 1.054, 22.592], [7.826, 2.833, 17.643], [2.051, 4.554, 21.12], [3.164, 9.804, 20.833], [3.615, 4.952, 16.715], [5.887, 6.303, 20.636], [7.596, 4.489, 16.218], [2.254, 7.855, 19.0], [1.558, 4.597, 18.995], [8.745, 1.055, 22.648], [4.638, 9.804, 22.222], [7.301, 1.054, 21.122], [8.469, 6.294, 13.727], [2.948, 10.004, 17.911], [7.727, 6.183, 17.732], [9.335, 9.797, 18.242], [3.162, 2.804, 20.835], [3.165, 6.302, 20.833], [4.652, 2.764, 18.819], [5.934, 1.055, 22.595], [2.051, 1.053, 21.118], [5.766, 8.174, 15.428], [6.83, 7.791, 18.884], [8.413, 9.804, 20.84], [2.053, 8.053, 21.119], [2.026, 6.203, 16.704], [8.744, 8.051, 22.647], [0.685, 8.055, 22.592], [7.3, 4.553, 21.119], [7.238, 4.532, 18.917], [6.213, 9.996, 18.511], [1.028, 2.671, 18.348], [2.398, 0.284, 12.644], [8.345, 1.198, 16.594], [7.089, 5.419, 14.532], [6.693, 9.375, 14.103], [7.396, 7.043, 16.002], [0.521, 1.348, 16.813], [2.99, 6.364, 14.109], [9.204, 9.577, 15.396], [7.559, 0.324, 14.976], [3.333, 1.296, 13.755], [10.117, 10.26, 16.783], [0.301, 7.328, 14.328], [5.119, 6.37, 17.086], [3.841, 8.465, 15.811], [4.138, 3.961, 15.14]]}, "run_times": ["melt and quench of 2 cells with the learned potential PET-MAD, 64 runs (159 atoms): 2,509 to 5,052 s each on 4 vCPUs (AMD EPYC, Intel Xeon).", "r²SCAN relaxation, 128 runs (159 atoms): 104 to 680 s each on 16 vCPUs (AMD EPYC, Intel Xeon).", "HSE06 single point, 4 runs (159 atoms): 399 to 726 s each on 16 vCPUs (AMD EPYC)."]}